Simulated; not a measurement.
{"formula": "Cs2NaBP2", "space_group": "C2/m", "property": "spin–orbit splittings at the band edges", "method": {"name": "r²SCAN with spin–orbit coupling", "program": "dft", "known_error": "In our tests on 11 semiconductors with no atom heavier than tellurium, r²SCAN's split-off energies were typically 5% under the measured ones (in Carrier and Wei, arXiv:cond-mat/0403409), while its gaps are usually too narrow, and its spin splittings have had only one test against measurement (Sakano et al., arXiv:1205.3005)."}, "notes": ["The bands, and so the gap, were made self-consistent with spin–orbit coupling, with no atom moved.", "The crystal has an inversion, which with time reversal keeps every level twofold, so no band's spins are split.", "Coordinates of k are in the reciprocal axes of the conventional cell.", "The remaining notes are on the crystal's structure and ground state.", "The gap in r²SCAN+rVV10 is typically 20 to 30% too narrow, by our tests."], "structure": {"cell": {"a": 12.627, "b": 5.332, "c": 12.615, "beta": 118.12}, "sites": [["Cs", "4i", 0.0909, 0, 0.4021], ["Cs", "4i", 0.332, 0, 0.8198], ["Na", "4i", 0.3388, 0, 0.1234], ["B", "2a", 0, 0, 0], ["B", "2d", 0, 0.5, 0.5], ["P", "4i", 0.0899, 0, 0.9263], ["P", "4i", 0.3637, 0, 0.3638]], "relaxed_in": "r²SCAN+rVV10", "starting_structure": "a calculated one from the Alexandria database"}, "values": {"r²SCAN_gap_without_the_coupling_eV": 2.06, "r²SCAN_gap_with_the_coupling_eV": 2.06, "valence_top_at": "near k = (0.83, 0, −0.08)", "conduction_bottom_at": "zone-boundary point k = (0.5, 0.5, −0.5)", "valence_spin_splitting_meV": 0, "valence_spin_splitting_coefficient_α_eV_Å": 0, "conduction_spin_splitting_meV": 0, "conduction_spin_splitting_coefficient_α_eV_Å": 0}, "ground_state": {"method": "r²SCAN+rVV10", "program": "dft", "energy_above_hull_meV_per_atom": 0, "magnetic_order": "none"}, "notes_on_the_results": {"notes": ["Without the coupling, neither edge is a threefold level that lies clear of the other bands, so no split-off energy is given."]}, "run_times": {"this_property": ["r²SCAN single point, 2 runs (12 atoms): 10 s (30 k-points) and 12 s (120 k-points) on 4 vCPUs.", "r²SCAN single point with band energies (12 atoms, 30 k-points, bands at 78 k-points): 11 s on 16 vCPUs (AMD EPYC).", "r²SCAN single point with band energies (12 atoms, 30 k-points, bands at 18 k-points): 19 s on 4 vCPUs (Intel Xeon).", "r²SCAN+SOC single point with band energies (12 atoms, 30 k-points, with a search for the band edges over many further k-points): 12 s on 16 vCPUs (Intel Xeon).", "Together these used 8.9 vCPU-minutes."]}}